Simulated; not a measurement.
{"formula": "BaMgGeSe4", "space_group": "P2_1/m", "property": "band gap", "method": {"name": "HSE06, without phonons or spin–orbit coupling, but for the values that name the coupling", "program": "dft", "known_error": "In our tests on 150 semiconductors to which it gave 1 to 4 eV, HSE06 missed the measured gap by 0.3 eV on average, and was up to about 1 eV too narrow in ionic ones."}, "notes": ["Coordinates of k are in the reciprocal axes of the conventional cell."], "structure": {"cell": {"a": 6.471, "b": 7.21, "c": 8.541, "beta": 105.18}, "sites": [["Ba", "2e", 0.227, 0.25, 0.0678], ["Mg", "2e", 0.2805, 0.25, 0.6219], ["Ge", "2e", 0.7981, 0.25, 0.6743], ["Se", "2e", 0.529, 0.25, 0.4316], ["Se", "2e", 0.6245, 0.25, 0.8869], ["Se", "4f", 0.039, -0.0003, 0.7205]], "relaxed_in": "r²SCAN+rVV10", "starting_structure": "a calculated one from the Alexandria database"}, "values": {"band_gap_eV": 2.06, "gap_type": "indirect", "valence_top_at": "Γ", "conduction_bottom_at": "zone-boundary point k = (0.5, 0, 0)", "least_direct_gap_eV": 2.14, "least_direct_gap_at": "zone-boundary point k = (0, 0, 0.5)", "band_gap_with_spin_orbit_eV": 2.04}, "ground_state": {"method": "r²SCAN+rVV10", "program": "dft", "energy_above_hull_meV_per_atom": 94, "band_gap_eV": 1.53, "magnetic_order": "none"}, "notes_on_the_results": {"notes": ["The gap with spin–orbit coupling is HSE06's, less the 0.02 eV that the coupling takes from the gap in r²SCAN on this structure."]}, "run_times": {"this_property": ["HSE06 single point with band energies (14 atoms, 24 k-points, bands at 2 k-points): 30 s on 16 vCPUs (AMD EPYC).", "r²SCAN single point (14 atoms, 24 k-points): 11 s on 4 vCPUs (AMD EPYC).", "r²SCAN single point (14 atoms, 120 k-points): 10 s on 16 vCPUs (AMD EPYC).", "r²SCAN single point with band energies, 2 runs (14 atoms, 24 k-points): 10 s (bands at 37 k-points) and 14 s (bands at 85 k-points) on 16 vCPUs (AMD EPYC).", "r²SCAN single point with band energies (14 atoms, 24 k-points, bands at 10 k-points): 17 s on 4 vCPUs (AMD EPYC).", "r²SCAN+SOC single point with band energies (14 atoms, 24 k-points, with a search for the band edges over many further k-points): 17 s on 16 vCPUs (AMD EPYC).", "Together these used 23 vCPU-minutes.", "Of these, the runs added for a study of the band edges with spin–orbit coupling (methods run: r²SCAN, r²SCAN+SOC) used 15 vCPU-minutes.", "A calculation may also rest on runs that weren't added for it."]}}